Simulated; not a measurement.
{"material": "amorphous SiO₂/largely crystalline HfO₂ with an oxide layer of 75% Ba and 25% V", "family": "dipole layers between amorphous silica and largely crystalline hafnia", "design": {"dopant": "V", "codopant": "Ba", "share": 75}, "added_cations_1e14_per_cm2": {"Ba": 5.44, "V": 1.81}, "method": "Learned potentials made this structure. NEP89 quenched the two films, and PET-MAD relaxed them, and then, with every mass set to 25 u, melted the middle of the stack at 5000 K, held it at 3200 K for 4.5 ps, cooled it to 1400 K in 9 ps and then to 100 K, and relaxed it. r²SCAN at 500 eV (PAW, Γ point, dipole correction) then relaxed it for up to 12 steps, towards 0.12 eV/Å. Atoms tagged 0 stayed where the potentials put them, and those tagged 2 moved as one body. The undoped stacks' and crystalline oxides' values were calculated beforehand in the DFT code, with the same PAW files. A threshold shift is the vacuum step of a blank, which is the same stack with a layer of HfO₂, less this stack's.", "check_against_measurements": "This method missed its check: for six elements, differences between mean shifts were 0.32 V off, where 0.25 was allowed and predicting no change gives 0.44. That supports a large change's direction, and not its size. The other quantities are unchecked. No measured shift was compared for Ba. No measured shift was compared for V.", "limits": "There is no silicon channel, gate metal or fixed charge, and the layer was put at the interface by hand. The potentials have no explicit long-range electrostatics. PET-MAD's energies favour large dipoles more than r²SCAN's do, so it probably exaggerates differences between layers. The slab's free faces can set its gap. The melt's height is fixed by an assumed volume for each oxide, which the added thickness mostly repeats.", "note": "This is one small glass. Its step scatters from glass to glass by 0.6 to 1.2 V, depending on the layer, so only the mean of many is a prediction. A state's shares are as the DFT code divides it among the atoms, and another division would give other shares.", "zero_of_the_shifts": "The blank only adds HfO₂ to HfO₂, which should shift nothing, yet its vacuum step lies 0.26 ± 0.05 V from that of the stack with no layer, for an unknown cause. So the zero of these shifts is unsure by about that much, and those from the blank were mostly more negative than the measured ones.", "threshold_shift_of_all_cells_V": {"mean": -1.229, "standard_error": 0.091, "cells": 128, "mean_from_the_stack_with_no_layer": -0.965}, "r2SCAN": {"vacuum_step_hafnia_less_silica_eV": -1.085, "slab_gap_eV": 3.554, "highest_filled_state_shares": {"O": 0.93, "Si": 0.04, "Hf": 0.0, "Ba": 0.03, "V": 0.0}, "lowest_empty_state_shares": {"O": 0.29, "Si": 0.01, "Hf": 0.0, "Ba": 0.02, "V": 0.68}, "threshold_shift_V": 0.311, "largest_force_left_eV_per_angstrom": 0.236, "dopants": {"Ba": {"effective_coordination_number": 5.91, "oxygen_bond_angstrom": 2.752, "share_of_its_oxygens_on_Si": 0.32, "share_of_its_oxygens_on_Hf": 0.5}, "V": {"effective_coordination_number": 3.87, "oxygen_bond_angstrom": 1.702, "share_of_its_oxygens_on_Si": 0.12, "share_of_its_oxygens_on_Hf": 0.25}}, "Si_O_Si_bridges": 46, "oxygens_on_one_Si": 4, "O_O_bonds": 0}, "structure_from_the_learned_potentials": {"cell_angstrom": [10.5, 10.5, 30.0], "elements": "O O O O O O Si O O O O Si O Si O O O O O O Si Si O O O Si O O Si Si O O Si O O O Si Si O O O Si O Si O Si O O O O O Si Si Si O O Si Si O Si O Si O Si O O O Si O O O Si O O O Hf O O O Hf Hf Hf O O O Hf Hf O O O O O O O O O O O Hf O O Hf O Hf O Hf O O Hf Hf O O Hf O O Hf Hf Hf O O O O O Hf Hf Hf O O O O O O Hf O O O Hf Hf O O Hf Hf O O O Ba O O Ba Ba O O O O V V O Ba O O Ba Ba O", "tags": "1000110101101101010001000110101111010011010010111001100011011011001000101211222212112122121222211111122121122121211221122221211112122112111222121111111111111111111", "positions_angstrom": [[0.148, 7.444, 10.502], [0.661, 9.747, 8.297], [6.392, 0.08, 6.032], [7.056, 6.276, 7.922], [9.514, 1.302, 11.962], [6.619, 4.211, 9.669], [3.548, 4.322, 8.544], [3.224, 9.472, 12.467], [1.014, 5.761, 5.674], [2.526, 8.516, 10.058], [9.127, 9.067, 12.191], [2.032, 4.522, 5.973], [4.006, 7.076, 11.686], [6.557, 9.438, 10.066], [0.21, 8.219, 6.179], [8.744, 1.986, 9.547], [8.786, 9.761, 7.022], [3.735, 5.398, 9.719], [6.623, 9.384, 8.446], [3.448, 2.837, 9.191], [7.683, 5.137, 8.853], [3.708, 8.574, 11.173], [4.848, 4.446, 7.574], [6.923, 8.059, 6.096], [3.56, 4.6, 5.321], [10.348, 6.066, 9.68], [5.038, 2.393, 11.252], [0.083, 6.417, 8.085], [1.752, 9.835, 9.484], [8.781, 2.547, 8.046], [7.267, 8.102, 10.658], [2.792, 4.732, 12.064], [1.902, 9.365, 13.491], [2.295, 9.009, 14.96], [0.452, 0.403, 5.918], [1.335, 2.495, 11.579], [10.4, 6.648, 6.475], [6.131, 1.59, 6.599], [0.685, 4.869, 10.442], [0.554, 4.366, 13.244], [1.228, 3.154, 5.524], [1.247, 4.13, 11.838], [7.602, 1.926, 7.158], [0.953, 1.858, 6.485], [9.01, 6.74, 12.422], [5.069, 4.354, 5.968], [8.771, 5.753, 9.865], [5.03, 9.368, 10.646], [7.468, 2.825, 11.722], [2.431, 1.623, 7.094], [10.278, 2.245, 7.539], [0.616, 1.071, 11.855], [8.232, 1.573, 11.011], [3.51, 1.493, 8.287], [5.62, 2.829, 5.647], [5.017, 1.381, 7.753], [7.888, 7.938, 12.153], [6.096, 3.55, 11.089], [8.871, 6.285, 5.989], [4.016, 5.497, 11.314], [0.939, 0.022, 10.686], [7.275, 6.494, 6.33], [6.702, 7.991, 13.21], [10.204, 7.824, 12.01], [2.263, 4.556, 7.585], [8.531, 4.134, 7.914], [7.23, 0.268, 10.792], [10.399, 9.663, 6.851], [6.222, 5.468, 5.575], [3.064, 0.186, 9.096], [0.995, 8.095, 12.919], [7.186, 9.444, 6.911], [5.422, 1.938, 15.816], [3.956, 10.315, 24.667], [5.648, 9.484, 18.971], [9.034, 7.895, 20.442], [9.192, 2.668, 22.665], [7.452, 7.875, 24.621], [7.458, 10.318, 24.669], [5.703, 3.916, 24.249], [5.744, 2.79, 20.602], [7.455, 1.258, 23.144], [2.401, 1.863, 18.844], [3.755, 0.328, 17.387], [3.954, 2.622, 24.616], [7.407, 0.212, 19.309], [3.958, 6.502, 23.143], [9.205, 0.138, 22.855], [4.334, 4.107, 17.839], [3.953, 5.065, 24.675], [0.491, 1.853, 20.876], [2.198, 2.662, 22.664], [0.458, 5.062, 24.679], [9.2, 7.916, 22.664], [5.707, 0.139, 22.852], [7.449, 6.729, 20.999], [8.022, 2.864, 16.46], [0.212, 0.45, 17.004], [2.312, 2.881, 20.553], [9.815, 4.35, 19.422], [3.889, 1.474, 21.034], [5.708, 9.167, 24.241], [5.701, 2.666, 22.661], [3.839, 5.447, 19.248], [7.453, 5.067, 24.679], [9.035, 2.942, 20.499], [5.646, 1.543, 19.057], [0.448, 2.62, 24.62], [9.202, 3.917, 24.254], [5.726, 7.978, 20.442], [5.707, 5.386, 22.859], [4.157, 4.004, 20.648], [7.455, 6.505, 23.149], [2.406, 6.967, 18.784], [7.407, 1.448, 21.05], [2.209, 9.164, 24.242], [0.459, 6.499, 23.147], [3.763, 2.327, 16.999], [2.521, 2.881, 15.678], [2.214, 7.911, 22.657], [7.448, 2.624, 24.622], [3.962, 7.873, 24.615], [9.207, 5.39, 22.867], [2.317, 8.051, 20.537], [3.955, 1.253, 23.142], [0.494, 5.775, 18.679], [0.458, 7.09, 20.889], [7.423, 9.19, 20.657], [7.26, 3.913, 20.167], [0.464, 7.87, 24.614], [3.896, 6.678, 21.023], [2.207, 5.384, 22.857], [9.206, 9.169, 24.247], [9.038, 1.628, 19.05], [9.313, 7.002, 18.645], [0.456, 10.311, 24.672], [3.96, 0.19, 19.374], [0.374, 0.564, 18.881], [4.015, 9.163, 20.78], [2.203, 0.136, 22.853], [0.454, 1.252, 23.146], [2.204, 3.916, 24.249], [1.9, 9.76, 19.516], [5.708, 7.915, 22.657], [0.641, 5.383, 16.834], [9.17, 8.866, 16.442], [7.685, 0.911, 14.638], [1.922, 4.603, 19.663], [2.335, 5.402, 14.883], [5.252, 0.925, 13.163], [7.511, 0.245, 17.266], [6.406, 8.619, 15.851], [7.74, 6.398, 15.465], [1.119, 0.332, 13.25], [7.122, 1.497, 16.086], [6.433, 7.262, 14.884], [5.418, 6.681, 18.884], [3.977, 8.415, 16.788], [4.93, 6.513, 15.124], [5.451, 4.906, 11.806], [7.446, 5.122, 17.813], [10.455, 2.491, 15.268], [9.475, 9.618, 19.302]]}, "structure_after_r2SCAN": {"cell_angstrom": [10.5, 10.5, 30.0], "elements": "O O O O O O Si O O O O Si O Si O O O O O O Si Si O O O Si O O Si Si O O Si O O O Si Si O O O Si O Si O Si O O O O O Si Si Si O O Si Si O Si O Si O Si O O O Si O O O Si O O O Hf O O O Hf Hf Hf O O O Hf Hf O O O O O O O O O O O Hf O O Hf O Hf O Hf O O Hf Hf O O Hf O O Hf Hf Hf O O O O O Hf Hf Hf O O O O O O Hf O O O Hf Hf O O Hf Hf O O O Ba O O Ba Ba O O O O V V O Ba O O Ba Ba O", "tags": "1000110101101101010001000110101111010011010010111001100011011011001000101211222212112122121222211111122121122121211221122221211112122112111222121111111111111111111", "positions_angstrom": [[0.098, 7.408, 10.555], [0.661, 9.747, 8.297], [6.392, 0.08, 6.032], [7.056, 6.276, 7.922], [9.41, 1.336, 11.978], [6.588, 4.244, 9.644], [3.548, 4.322, 8.544], [3.188, 9.516, 12.502], [1.014, 5.761, 5.674], [2.391, 8.62, 10.164], [9.147, 9.142, 12.088], [2.032, 4.522, 5.973], [3.957, 7.134, 11.674], [6.498, 9.476, 10.05], [0.21, 8.219, 6.179], [8.723, 1.997, 9.546], [8.786, 9.761, 7.022], [3.725, 5.417, 9.708], [6.623, 9.384, 8.446], [3.448, 2.837, 9.191], [7.683, 5.137, 8.853], [3.652, 8.638, 11.188], [4.848, 4.446, 7.574], [6.923, 8.059, 6.096], [3.56, 4.6, 5.321], [10.334, 6.068, 9.67], [4.976, 2.489, 11.218], [0.083, 6.417, 8.085], [1.699, 9.946, 9.512], [8.781, 2.547, 8.046], [7.242, 8.147, 10.606], [2.776, 4.808, 12.075], [1.817, 9.458, 13.453], [2.196, 9.139, 14.932], [0.452, 0.403, 5.918], [1.164, 2.693, 11.824], [10.4, 6.648, 6.475], [6.131, 1.59, 6.599], [0.722, 4.882, 10.362], [0.434, 4.943, 13.123], [1.228, 3.154, 5.524], [1.192, 4.342, 11.871], [7.602, 1.926, 7.158], [0.953, 1.858, 6.485], [8.848, 6.861, 12.501], [5.069, 4.354, 5.968], [8.763, 5.741, 9.877], [4.968, 9.395, 10.607], [7.41, 2.878, 11.692], [2.431, 1.623, 7.094], [10.278, 2.245, 7.539], [0.522, 1.218, 11.882], [8.163, 1.614, 10.996], [3.51, 1.493, 8.287], [5.62, 2.829, 5.647], [5.017, 1.381, 7.753], [7.84, 8.11, 12.108], [6.055, 3.621, 11.066], [8.871, 6.285, 5.989], [3.988, 5.548, 11.305], [0.916, 0.324, 10.603], [7.275, 6.494, 6.33], [6.603, 8.419, 13.066], [10.139, 7.815, 12.043], [2.263, 4.556, 7.585], [8.531, 4.134, 7.914], [7.149, 0.316, 10.782], [10.399, 9.663, 6.851], [6.222, 5.468, 5.575], [3.064, 0.186, 9.096], [0.943, 8.137, 12.935], [7.186, 9.444, 6.911], [4.966, 2.832, 15.733], [3.399, 11.439, 24.58], [5.127, 10.556, 18.928], [8.513, 8.958, 20.336], [8.635, 3.792, 22.578], [6.895, 8.999, 24.534], [6.901, 11.441, 24.583], [5.146, 5.04, 24.162], [5.188, 3.861, 20.505], [6.898, 2.381, 23.057], [1.892, 2.92, 18.784], [3.19, 1.282, 17.341], [3.397, 3.746, 24.53], [6.89, 1.278, 19.263], [3.401, 7.626, 23.056], [8.648, 1.262, 22.769], [3.78, 5.18, 17.724], [3.396, 6.189, 24.588], [-0.057, 2.966, 20.781], [1.641, 3.786, 22.577], [-0.098, 6.186, 24.592], [8.643, 9.04, 22.577], [5.15, 1.263, 22.765], [6.915, 7.812, 20.888], [7.461, 3.962, 16.45], [-0.267, 1.599, 16.98], [1.778, 3.97, 20.472], [9.26, 5.422, 19.29], [3.347, 2.565, 20.961], [5.151, 10.291, 24.155], [5.144, 3.789, 22.574], [3.281, 6.513, 19.145], [6.896, 6.191, 24.592], [8.478, 4.049, 20.402], [5.06, 2.623, 18.947], [-0.108, 3.744, 24.533], [8.645, 5.041, 24.167], [5.191, 9.054, 20.376], [5.15, 6.51, 22.772], [3.613, 5.088, 20.538], [6.898, 7.629, 23.062], [1.846, 8.027, 18.671], [6.841, 2.541, 20.961], [1.652, 10.288, 24.155], [-0.098, 7.623, 23.06], [3.333, 3.286, 16.956], [2.068, 3.8, 15.681], [1.657, 9.035, 22.57], [6.891, 3.748, 24.535], [3.405, 8.997, 24.528], [8.65, 6.514, 22.78], [1.75, 9.099, 20.447], [3.398, 2.377, 23.055], [-0.022, 6.793, 18.501], [-0.093, 8.17, 20.842], [6.901, 10.261, 20.595], [6.699, 4.99, 20.062], [-0.093, 8.994, 24.527], [3.339, 7.752, 20.927], [1.65, 6.508, 22.77], [8.649, 10.292, 24.16], [8.487, 2.708, 18.986], [8.852, 8.082, 18.53], [-0.1, 11.435, 24.586], [3.387, 1.242, 19.327], [-0.154, 1.671, 18.857], [3.455, 10.219, 20.69], [1.646, 1.26, 22.766], [-0.103, 2.376, 23.06], [1.648, 5.04, 24.162], [1.318, 10.838, 19.505], [5.151, 9.038, 22.57], [0.21, 6.245, 16.711], [8.771, 10.051, 16.386], [7.393, 1.937, 14.665], [1.371, 5.677, 19.575], [2.18, 6.219, 14.811], [5.261, 1.065, 13.154], [6.976, 1.27, 17.22], [5.997, 9.747, 15.349], [7.629, 7.652, 15.612], [1.043, 0.376, 13.189], [6.671, 2.544, 16.039], [6.258, 8.17, 14.83], [4.864, 7.767, 18.794], [3.816, 9.396, 16.814], [4.925, 7.277, 15.316], [5.439, 4.988, 11.786], [6.867, 6.213, 17.749], [9.975, 3.743, 15.346], [8.93, 10.706, 19.22]]}, "run_times": ["melt and quench of 2 cells with the learned potential PET-MAD, 64 runs (163 atoms): 2,195 to 5,053 s each on 4 vCPUs (AMD EPYC, Intel Xeon).", "r²SCAN relaxation, 128 runs (163 atoms): 127 to 901 s each on 16 vCPUs (AMD EPYC, Intel Xeon).", "HSE06 single point, 4 runs (163 atoms): 440 to 866 s each on 16 vCPUs (AMD EPYC, Intel Xeon)."]}